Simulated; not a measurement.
{"formula": "PdNpCl6", "space_group": "C2/m", "property": "altermagnetism and spin splitting", "method": {"name": "r²SCAN+rVV10", "program": "dft", "known_error": "Its classing of a given order agreed with a second analysis for all 137 antiferromagnets in our tests, so it is as sure as the calculated order and structure."}, "notes": ["The values leave out spin–orbit coupling.", "The remaining notes are on the crystal's structure and ground state.", "A partly filled 5f shell has several states in r²SCAN, and a calculation can end in one that is up to 0.1 eV per atom above the lowest, with another gap and another ranking of the magnetic orders.", "The moments on neptunium are the spins alone, without the orbital moment, which opposes the spin and is usually as large or larger. The real moments on neptunium, and their order, may be quite different, or they may vanish.", "r²SCAN puts the filled 5f levels of neptunium too high and the empty ones too low, so the real gap may be much wider than r²SCAN's, as it was by 1.5 to 2 eV in our tests of three dioxides.", "r²SCAN+rVV10 can choose the wrong magnetic order, or give one to a crystal that really has none."], "values": {"is_altermagnet": false, "largest_spin_moment_within_a_sphere_μB": 2.83}, "structure": {"cell": {"a": 6.648, "b": 10.507, "c": 7.267, "beta": 122.39}, "sites": [["Pd", "2a", 0, 0, 0], ["Np", "2c", 0, 0, 0.5], ["Cl", "4i", 0.4477, 0, 0.7268], ["Cl", "8j", 0.011, 0.1631, 0.224]], "relaxed_in": "r²SCAN+rVV10", "starting_structure": "a calculated one from the Alexandria database"}, "ground_state": {"method": "r²SCAN+rVV10", "program": "dft", "energy_above_hull_meV_per_atom": 38, "magnetic_order": "antiferromagnetic"}, "notes_on_the_results": {"notes": ["In the calculated order, spins are parallel out to 6.65 Å, and opposed in all of the Np–Np pairs at 6.73 Å and in all at 7.27 Å. The real crystal's pattern can be another.", "It isn't an altermagnet, since a translation takes one spin's atoms to the other's, which makes the two spins' bands the same at every k-point. None of the orders that were searched is one."]}}